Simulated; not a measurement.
{"formula": "Sn3SbF9", "space_group": "Pbcm", "property": "elastic stiffness", "method": {"name": "r²SCAN, from the stresses under strains of about 1% with the atoms relaxed, at 0 K", "program": "dft", "known_error": "In our tests of r²SCAN on semiconductors and insulators without moments, the bulk modulus was typically 6% from the measured one (167 crystals), and the shear modulus 4%, mostly too high (57)."}, "notes": ["The constants are the independent ones, in Voigt's notation, with x along a and y in the plane of a and b.", "The first three moduli are a polycrystal's, as Hill's means of Reuss's and Voigt's bounds, and they give the sound speeds and the Debye temperature. The hydrostatic bulk modulus is a single crystal's, in the limit of zero pressure. The minimum conductivity is Cahill's estimate of what vibrations alone would carry in the same solid fully disordered, at high temperature, and isn't the crystal's.", "An elastically stable crystal can still have unstable vibrations.", "The values leave out spin–orbit coupling.", "The remaining notes are on the crystal's structure and ground state.", "The gap of a halide in r²SCAN is typically 25 to 35% too narrow, by our tests."], "structure": {"cell": {"a": 4.699, "b": 9.237, "c": 20.9}, "sites": [["Sn", "4c", 0.056, 0.25, 0], ["Sn", "8e", 0.4845, 0.5138, 0.1206], ["Sb", "4d", 0.0644, 0.7465, 0.25], ["F", "4d", 0.173, 0.4184, 0.25], ["F", "8e", 0.1979, 0.0432, 0.0519], ["F", "8e", 0.2154, 0.172, 0.1854], ["F", "8e", 0.2276, 0.6305, 0.6597], ["F", "8e", 0.3847, 0.1781, 0.5605]], "relaxed_in": "r²SCAN", "starting_structure": "a calculated one from the Materials Project"}, "values": {"bulk_modulus_GPa": 17.1, "shear_modulus_GPa": 10.3, "young_modulus_GPa": 25.7, "poisson_ratio": 0.25, "elastically_stable": true, "elastic_constants_GPa": {"C11": 19.1, "C12": 10.4, "C13": 12.2, "C22": 33.3, "C23": 16.3, "C33": 31.8, "C44": 21.6, "C55": 9.5, "C66": 10.2}, "density_g_per_cm3": 4.75, "hydrostatic_bulk_modulus_GPa": 16.2, "bulk_modulus_bounds_GPa": [16.2, 18.0], "shear_modulus_bounds_GPa": [9.3, 11.3], "universal_anisotropy_index": 1.2, "bulk_over_shear_modulus": 1.66, "young_moduli_along_x_y_z_GPa": [13.7, 23.8, 20.6], "linear_compressibilities_along_x_y_z_per_TPa": [39.0, 13.1, 9.79], "longitudinal_sound_speed_km_per_s": 2.55, "transverse_sound_speed_km_per_s": 1.47, "mean_sound_speed_km_per_s": 1.63, "debye_temperature_K": 188, "minimum_lattice_thermal_conductivity_W_per_m_K": 0.45}, "ground_state": {"method": "r²SCAN", "program": "dft", "energy_above_hull_meV_per_atom": 2, "magnetic_order": "none"}, "run_times": {"this_property": ["r²SCAN relaxation in a fixed cell for the elastic constants, 7 runs (52 atoms, 24 k-points): from 11 s (1 step) to 3.8 min (8 steps) on 16 vCPUs, summing to 11 min."]}}